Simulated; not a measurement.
{"formula": "Cd3PuO6", "space_group": "P-1", "property": "orbital make-up of the electronic states", "method": {"name": "r²SCAN+U (U = 1 eV on Pu), with Löwdin's projections of the states", "program": "dft", "known_error": "We haven't tested it with a U on an f shell, and without a U another choice of orbitals often changes a share by 10 to 60% of itself, and typically moves a centre by 0.1 eV, or by 0.3 for an early metal's d and 0.7 for a metal's p."}, "notes": ["The DFT code projects the states on free atoms' orbitals, made orthogonal by Löwdin's method, and our own script averages over energy, so counts and shares are approximate.", "A shell's centre is the mean energy of the middle 80% of its filled states, over all its element's atoms, and its marks are the means around their 10% and 90% points. Its count includes its share of the bonds, so a formally empty shell has one too.", "What a shell has below the lowest energy that is counted, as in the 2s bands of N, O and F, is left out, so its count can be short.", "In our tests against measurement (in arXiv:1505.05245 and arXiv:2007.11150), r²SCAN put the d states of Zn and Cd 1.6 to 3.2 eV too high.", "Energies are from the valence-band top, and states are counted down to −12 eV, or −17 for Cd 4d. A shell may have gaps between its marks, so its centre is a mean and needn't be a level. Weight in a distant band can pull a mark far out, and the centre too.", "The U lowers the filled states of the shell that it acts on and raises the empty ones, so these figures depend on its size.", "In reality the 5f states of Pu are much changed by spin–orbit coupling and by correlation, which are left out, so their figures are only a rough guide.", "The shares of the highest filled and the lowest empty state are means over any states that are degenerate with them. Those within 0.3 eV can differ, since a flatter band nearby can outweigh that state.", "The rest of the states lies in shells that aren't named, such as most elements' outer s, or in no orbital, as between the atoms. Most metals' empty p shells aren't projected on, so their neighbours' counts and shares take in part of that weight.", "The d shell of Pu is wide enough to take in part of the neighbours' states, so its weight in the filled states can be too high.", "The remaining notes are on the crystal's structure and ground state.", "r²SCAN+U can choose the wrong magnetic order, or give one to a crystal that really has none."], "caution": "The crystal's structure or ground state is in some doubt; see the notes after the results.", "values": {"filled_shells": {"Cd 4d": {"electrons_per_atom": 9.9, "centre_eV": -6.75, "lower_mark_eV": -7.1, "upper_mark_eV": -5.3}, "Pu 6d": {"electrons_per_atom": 1.7, "centre_eV": -3.79, "lower_mark_eV": -6.1, "upper_mark_eV": -2.3}, "Pu 5f": {"electrons_per_atom": 4.7, "centre_eV": -1.89, "lower_mark_eV": -3.6, "upper_mark_eV": -0.4}, "O 2p": {"electrons_per_atom": 4.9, "centre_eV": -2.43, "lower_mark_eV": -5.1, "upper_mark_eV": -0.8}}, "shares_within_0.3_eV_of_the_valence_band_top_percent": {"Pu 5f": 47, "O 2p": 45, "Cd 4d": 3, "the rest": 5}, "shares_within_0.3_eV_of_the_conduction_band_bottom_percent": {"Pu 5f": 76, "O 2p": 20, "the rest": 4}, "shares_of_the_highest_filled_state_percent": {"O 2p": 48, "Pu 5f": 44, "Cd 4d": 4, "the rest": 4}, "shares_of_the_lowest_empty_state_percent": {"Pu 5f": 76, "O 2p": 19, "the rest": 4}}, "structure": {"cell": {"a": 6.513, "b": 6.583, "c": 6.826, "alpha": 91.91, "beta": 90.71, "gamma": 90.22}, "sites": [["Cd", "2i", 0.0619, 0.5626, 0.2417], ["Cd", "2i", 0.2481, 0.0482, 0.5092], ["Cd", "2i", 0.4348, 0.7357, 0.9285], ["Pu", "1a", 0, 0, 0], ["Pu", "1h", 0.5, 0.5, 0.5], ["O", "2i", 0.0238, 0.9027, 0.3039], ["O", "2i", 0.0826, 0.6967, 0.9182], ["O", "2i", 0.2116, 0.4368, 0.5428], ["O", "2i", 0.2856, 0.0721, 0.9977], ["O", "2i", 0.4182, 0.5656, 0.2072], ["O", "2i", 0.4647, 0.8127, 0.6061]], "relaxed_in": "r²SCAN+U (U = 1 eV on Pu)", "starting_structure": "a calculated one from the Alexandria database"}, "ground_state": {"method": "r²SCAN+U", "program": "dft", "energy_above_hull_meV_per_atom": 60, "magnetic_order": "antiferromagnetic"}, "notes_on_the_results": {"notes": ["The remaining notes are on the crystal's structure and ground state.", "The crystal's relaxation began in space group R-3 with 20 atoms in the primitive cell, and didn't keep that symmetry.", "The ground state's moments on plutonium are the spins alone, without the orbital moments that spin–orbit coupling brings. The real moments on plutonium, and their order, may be quite different, or they may vanish.", "The electrons with a U may settle in several states, and this is the lowest that a search found in this cell. An order of f orbitals can distort a crystal far more here than it really does."]}, "run_times": {"this_property": ["r²SCAN+U single point with density of states (40 atoms, 36 k-points, 288-point k-mesh for the density of states, spin-polarised): 2.7 min on 16 vCPUs (AMD EPYC)."]}}